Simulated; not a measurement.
{"material": "Sc₃RuC₄ on GaN(000-1)", "family": "contacts to nitride semiconductors", "design": {"semiconductor": "GaN", "face": "(000-1)", "contact": "Sc3RuC4"}, "name": "Sc₃RuC₄ on GaN(000-1)", "semiconductor": "GaN", "semiconductor_face": "(000-1)", "contact": "Sc3RuC4", "contact_structure": "relaxed from COD 4302610", "contact_space_group": "Immm", "spin": "none, so any magnetic order is left out", "terminating_element": null, "segregated_element": null, "method": "Periodic cells of alternating semiconductor and contact, each with two interfaces and its own orientation of the contact, which takes the strain. The learned potential PET-MAD chose each cell's endings and arrangement. Our DFT code then relaxed all but the semiconductor's middle in r²SCAN (PAW, 480 eV). A barrier joins r²SCAN's Fermi level to the bulk's HSE06 band edges through the electrostatic potential in that middle, with spin–orbit coupling in the valence edge. It is the named face's, and the interface energy is the mean of that face's and the opposite one's. The interface energy is against the bulk semiconductor and the strained contact, whose strain energy is the learned potential's, at the chemical potentials given, which are in the middle of any range that is left free, and against the pure element for any added atoms. That with no reservoir has each cell at the potentials that favour it least, of those that the two crystals allow. A relaxation has settled once its forces are under 0.12 eV/Å and the next step promises under 0.03 eV, or once they are under 0.35 eV/Å and two steps have gained under 0.03 eV.", "check_against_measurements": {"summary": "This method failed its comparison with measurements on such contacts. Against published electron barriers of 13 contacts on GaN and AlN, it was 1.16 eV off (root mean square), though studies of n-type and p-type layers differ by more than that among themselves. Within one study, the difference between two contacts was 1.00 eV off, which is worse than the 0.42 eV of predicting none. AlGaN₂, BN, most compounds and interface energies are unchecked. That comparison came before the search was made to favour stoichiometric faces, and a rerun of most of its cases was still worse than predicting none. The calculated gaps of GaN and AlN are 3.15 and 5.61 eV, against a measured 3.43 (Liu et al., MRS Proceedings) and 6.02 (Physical Review B 82, 075208, 2010). So these values are this method's, and aren't known to be a real contact's.", "properties": {}}, "notes": ["on this polar face the barrier is rough, as the potential's slope in the semiconductor's middle is followed in a straight line to the face", "every interface is clean and at 0 K; the search lets the outer 3 to 4 Å of each crystal mix, which for a reactive metal can take up most or all of the contact, as that may be only 11 Å thick", "the search is short and can miss the lowest arrangement, and the barriers have no image lowering or band bending", "the k-mesh is shifted to leave out the zone's centre, so states at a band's very edge aren't sampled; a negative barrier means that the Fermi level lies in the band, and its size is rough", "VASP supplied the band edges' small steps from the k-mesh to the true extrema, and the spin–orbit shift", "in choosing the cells, any more or less N than a stoichiometric face has was priced at whichever end of the semiconductor's range of chemical potentials favours it least", "the search could add or remove outer atoms, so the element that meets the contact needn't be the one that usually ends this face"], "caution": "Some of these results are doubtful; see the notes after them.", "electron_barrier_eV": 0.26, "hole_barrier_eV": 2.89, "hse06_band_gap_eV": 3.15, "interface_energy_J_per_m2": 0.22, "interface_energy_with_no_reservoir_J_per_m2": 2.18, "values_are": "means over the cells", "cells_without_a_result": 0, "barrier_standard_error_eV": 0.27, "barrier_standard_error_is": "from the 0.27 eV by which such a contact's cells usually scatter", "chemical_potentials_against_the_elements_eV": {"Ga": -0.65, "N": -0.65, "Sc": -0.59, "Ru": -1.76, "C": -0.44}, "cells": [{"contact_face": "(001)", "contact_strains_percent": [5.5, -1.9], "area_angstrom2": 61.6, "formula": "C32Ga54N61Ru8Sc33", "electron_barrier_eV": 0.26, "hole_barrier_eV": 2.89, "interface_energy_J_per_m2": 0.22, "rough_electron_barrier_at_the_opposite_face_eV": 0.66, "depth_of_the_deepest_atom_whose_bonding_differs_from_the_bulks_angstrom": 5.4, "k_mesh": [6, 2, 1], "largest_force_eV_per_angstrom": 0.161, "relaxation_settled": true, "thickest_mixed_layer_angstrom": 1.8, "contact_atoms": 73, "contact_atoms_over_3.6_angstrom_from_the_semiconductors": 41, "structure_from_the_learned_potential": {"lattice_angstrom": [[4.783, 2.761, 0.0], [-7.971, 8.284, 0.0], [-5.69, 3.061, 37.041]], "species": ["C", "C", "C", "C", "C", "C", "C", "C", "Sc", "Sc", "Sc", "Sc", "Sc", "Sc", "Sc", "Sc", "N", "N", "N", "N", "N", "Sc", "Ga", "Ga", "N", "N", "Ga", "N", "Ga", "N", "N", "Ga", "N", "N", "Ga", "Ga", "Ga", "Ga", "Ga", "Ga", "Ga", "Ga", "Ga", "N", "N", "N", "N", "N", "N", "N", "Ga", "Ga", "Ga", "Ga", "Ga", "Ga", "Ga", "N", "N", "N", "N", "N", "N", "N", "Ga", "Ga", "Ga", "Ga", "Ga", "Ga", "Ga", "N", "N", "N", "N", "N", "N", "N", "Ga", "Ga", "Ga", "Ga", "Ga", "Ga", "Ga", "N", "N", "N", "N", "N", "N", "N", "Ga", "Ga", "Ga", "Ga", "Ga", "Ga", "Ga", "N", "N", "N", "N", "N", "N", "N", "Ga", "Ga", "Ga", "Ga", "Ga", "Ga", "Ga", "N", "N", "N", "N", "N", "N", "N", "Ga", "Ga", "Sc", "Ga", "Ga", "Ga", "Sc", "N", "N", "N", "N", "N", "N", "N", "Sc", "Sc", "Sc", "Sc", "Sc", "Sc", "C", "C", "C", "C", "C", "C", "C", "C", "Ru", "Ru", "Ru", "Ru", "Sc", "Sc", "Sc", "Sc", "C", "C", "C", "C", "C", "C", "C", "C", "Sc", "Sc", "Sc", "Sc", "Sc", "Sc", "Sc", "Sc", "C", "C", "C", "C", "C", "C", "C", "C", "Ru", "Ru", "Ru", "Ru", "Sc", "Sc", "Sc", "Sc"], "cartesian_positions_angstrom": [[-1.334, 3.151, -13.974], [0.137, 7.304, -13.858], [3.014, 4.6, -13.873], [-2.93, 8.694, -13.658], [-0.354, 5.994, -13.861], [-3.455, 7.321, -13.7], [-6.653, 8.793, -13.758], [1.886, 1.784, -13.728], [0.835, 3.911, -13.366], [-5.62, 6.71, -12.839], [4.046, 2.625, -12.935], [-2.542, 5.118, -13.218], [-3.129, 7.845, -11.553], [-1.376, 2.716, -11.558], [0.032, 6.303, -11.541], [1.511, 1.488, -11.238], [0.376, 3.895, -11.457], [-5.117, 8.144, -11.148], [-2.858, 4.207, -11.442], [4.332, 3.532, -11.048], [-1.198, 8.01, -10.809], [-5.322, 6.847, -9.666], [0.279, 3.882, -9.496], [3.515, 3.686, -9.224], [1.839, 2.656, -9.36], [-1.415, 2.922, -9.208], [-2.955, 4.066, -9.473], [0.143, 5.831, -9.238], [-1.438, 6.884, -9.05], [-3.218, 6.088, -9.304], [-1.4, 8.391, -7.71], [1.636, 1.502, -7.833], [4.823, 2.964, -7.752], [-4.69, 8.295, -7.581], [-3.12, 9.344, -7.846], [-3.964, 6.276, -7.547], [-4.81, 8.291, -5.529], [-3.201, 5.562, -5.511], [-1.55, 8.299, -5.608], [-1.58, 2.734, -5.28], [-0.0, 5.518, -5.266], [0.001, 0.06, -5.606], [1.624, 2.669, -5.726], [-6.393, 9.175, -4.848], [-4.81, 6.458, -4.835], [-3.174, 9.222, -5.002], [-3.175, 3.685, -4.937], [-1.574, 6.462, -4.917], [3.167, 3.665, -4.936], [0.022, 3.668, -4.959], [-6.377, 9.204, -2.917], [-4.783, 6.443, -2.917], [-3.188, 9.204, -2.917], [-3.188, 3.682, -2.917], [-1.594, 6.443, -2.917], [3.188, 3.682, -2.917], [0.0, 3.682, -2.917], [-4.783, 8.284, -2.277], [-3.188, 5.522, -2.277], [-1.594, 8.284, -2.277], [-1.594, 2.761, -2.277], [0.0, 5.522, -2.277], [0.0, 0.0, -2.277], [1.594, 2.761, -2.277], [-4.783, 8.284, -0.32], [-3.188, 5.522, -0.32], [-1.594, 8.284, -0.32], [-1.594, 2.761, -0.32], [0.0, 5.522, -0.32], [0.0, 0.0, -0.32], [1.594, 2.761, -0.32], [-6.377, 9.204, 0.32], [-4.783, 6.443, 0.32], [-3.188, 9.204, 0.32], [-3.188, 3.682, 0.32], [-1.594, 6.443, 0.32], [3.188, 3.682, 0.32], [0.0, 3.682, 0.32], [-6.377, 9.204, 2.277], [-4.783, 6.443, 2.277], [-3.188, 9.204, 2.277], [-3.188, 3.682, 2.277], [-1.594, 6.443, 2.277], [3.188, 3.682, 2.277], [0.0, 3.682, 2.277], [-4.783, 8.284, 2.917], [-3.188, 5.522, 2.917], [-1.594, 8.284, 2.917], [-1.594, 2.761, 2.917], [0.0, 5.522, 2.917], [0.0, 0.0, 2.917], [1.594, 2.761, 2.917], [-4.788, 8.302, 4.867], [-3.197, 5.539, 4.86], [-1.61, 8.305, 4.855], [-1.579, 2.745, 4.848], [0.002, 5.518, 4.842], [0.007, -0.004, 4.882], [1.607, 2.75, 4.872], [-6.378, 9.204, 5.569], [-4.805, 6.464, 5.5], [-3.202, 9.206, 5.562], [-3.175, 3.671, 5.448], [-1.581, 6.458, 5.471], [3.192, 3.678, 5.543], [0.008, 3.676, 5.511], [-3.156, 3.691, 7.347], [-1.597, 6.484, 7.386], [0.029, 3.67, 7.431], [-4.831, 6.479, 7.43], [3.224, 3.656, 7.484], [-6.384, 9.165, 7.528], [-3.225, 9.212, 7.526], [-3.201, 5.528, 7.91], [0.032, 5.541, 8.016], [1.602, 2.761, 8.157], [-1.612, 8.285, 8.14], [-1.589, 2.778, 8.1], [-4.792, 8.264, 8.249], [-7.979, 8.28, 8.235], [0.067, 5.644, 9.883], [1.632, 2.697, 10.062], [-3.266, 5.626, 9.926], [-1.542, 2.781, 9.997], [-1.606, 8.291, 10.103], [-4.788, 8.202, 10.276], [-3.168, 10.994, 10.398], [-4.867, 6.356, 10.864], [-1.477, 6.443, 10.683], [-0.024, 3.756, 10.762], [3.092, 3.829, 10.925], [-3.15, 3.701, 10.884], [1.71, 1.022, 10.975], [-3.175, 8.994, 11.002], [1.491, 4.565, 12.024], [-1.507, 4.933, 12.054], [-2.742, 8.477, 13.074], [-5.668, 9.593, 13.085], [0.239, 7.446, 12.847], [-0.62, 2.361, 13.245], [1.323, 3.45, 13.965], [-4.734, 7.628, 13.997], [0.249, 0.565, 14.056], [-1.467, 6.242, 13.926], [-3.58, 10.386, 14.034], [-5.273, 6.356, 14.045], [2.008, 4.75, 14.071], [-2.236, 5.025, 14.025], [0.91, 1.992, 15.544], [-4.27, 9.068, 15.565], [-2.709, 3.592, 15.504], [-0.82, 7.573, 15.489], [3.134, 3.536, 15.627], [-6.536, 7.536, 15.62], [-0.134, 4.784, 15.349], [-3.343, 6.355, 15.551], [0.157, 0.7, 17.146], [-4.674, 7.602, 17.151], [1.658, 4.862, 17.085], [-1.423, 6.194, 17.053], [1.199, 3.524, 17.08], [-3.582, 10.417, 17.154], [-1.99, 4.907, 17.062], [-5.146, 6.248, 17.144], [-0.944, 2.837, 17.784], [-5.707, 9.691, 17.898], [0.671, 6.934, 17.825], [-2.524, 8.32, 17.85], [-3.365, 11.123, 19.336], [-4.889, 6.909, 19.36], [1.442, 4.197, 19.334], [-1.684, 5.542, 19.318], [2.463, 2.106, 20.097], [-2.264, 8.979, 20.045], [-0.695, 3.476, 20.075], [-3.774, 4.803, 20.085], [-1.224, 2.164, 20.066], [-6.026, 9.061, 20.086], [0.455, 6.258, 20.1], [-2.732, 7.628, 20.067], [2.955, 3.529, 21.669], [-6.644, 7.686, 21.591], [-0.103, 4.875, 21.726], [-3.071, 6.154, 21.654], [0.578, 2.156, 21.702], [-4.162, 8.964, 21.532], [-2.478, 3.474, 21.752], [-0.825, 7.659, 21.602]]}, "structure_relaxed_in_r2scan": {"lattice_angstrom": [[4.783, 2.761, 0.0], [-7.971, 8.284, 0.0], [-5.736, 2.773, 37.137]], "species": ["C", "C", "C", "C", "C", "C", "C", "C", "Sc", "Sc", "Sc", "Sc", "Sc", "Sc", "Sc", "Sc", "N", "N", "N", "N", "N", "Sc", "Ga", "Ga", "N", "N", "Ga", "N", "Ga", "N", "N", "Ga", "N", "N", "Ga", "Ga", "Ga", "Ga", "Ga", "Ga", "Ga", "Ga", "Ga", "N", "N", "N", "N", "N", "N", "N", "Ga", "Ga", "Ga", "Ga", "Ga", "Ga", "Ga", "N", "N", "N", "N", "N", "N", "N", "Ga", "Ga", "Ga", "Ga", "Ga", "Ga", "Ga", "N", "N", "N", "N", "N", "N", "N", "Ga", "Ga", "Ga", "Ga", "Ga", "Ga", "Ga", "N", "N", "N", "N", "N", "N", "N", "Ga", "Ga", "Ga", "Ga", "Ga", "Ga", "Ga", "N", "N", "N", "N", "N", "N", "N", "Ga", "Ga", "Ga", "Ga", "Ga", "Ga", "Ga", "N", "N", "N", "N", "N", "N", "N", "Ga", "Ga", "Sc", "Ga", "Ga", "Ga", "Sc", "N", "N", "N", "N", "N", "N", "N", "Sc", "Sc", "Sc", "Sc", "Sc", "Sc", "C", "C", "C", "C", "C", "C", "C", "C", "Ru", "Ru", "Ru", "Ru", "Sc", "Sc", "Sc", "Sc", "C", "C", "C", "C", "C", "C", "C", "C", "Sc", "Sc", "Sc", "Sc", "Sc", "Sc", "Sc", "Sc", "C", "C", "C", "C", "C", "C", "C", "C", "Ru", "Ru", "Ru", "Ru", "Sc", "Sc", "Sc", "Sc"], "cartesian_positions_angstrom": [[-1.321, 3.282, -13.949], [0.168, 7.414, -13.844], [2.995, 4.716, -13.89], [-2.894, 8.808, -13.728], [-0.343, 6.104, -13.851], [-3.433, 7.473, -13.737], [-6.603, 8.891, -13.792], [1.923, 1.886, -13.772], [0.83, 4.005, -13.316], [-5.585, 6.862, -12.866], [4.044, 2.773, -12.984], [-2.499, 5.201, -13.154], [-3.136, 8.112, -11.568], [-1.383, 2.751, -11.555], [0.03, 6.426, -11.509], [1.518, 1.571, -11.233], [0.456, 3.775, -11.418], [-5.114, 8.173, -11.138], [-2.829, 4.263, -11.401], [4.352, 3.517, -11.045], [-1.244, 8.052, -10.748], [-5.269, 6.861, -9.659], [0.292, 3.872, -9.472], [3.535, 3.69, -9.219], [1.876, 2.634, -9.295], [-1.405, 2.905, -9.188], [-2.944, 4.06, -9.439], [0.133, 5.831, -9.338], [-1.446, 6.857, -8.996], [-3.244, 6.07, -9.199], [-1.354, 8.394, -7.666], [1.681, 1.487, -7.788], [4.863, 2.96, -7.713], [-4.647, 8.3, -7.547], [-3.065, 9.34, -7.797], [-4.047, 6.233, -7.472], [-4.807, 8.288, -5.511], [-3.16, 5.535, -5.46], [-1.539, 8.252, -5.552], [-1.591, 2.777, -5.26], [0.003, 5.5, -5.736], [-0.003, 0.074, -5.598], [1.59, 2.704, -5.668], [-6.389, 9.17, -4.829], [-4.814, 6.466, -4.812], [-3.178, 9.224, -4.976], [-3.188, 3.685, -4.874], [-1.563, 6.454, -4.861], [3.173, 3.677, -4.918], [0.032, 3.658, -4.89], [-6.377, 9.204, -2.917], [-4.783, 6.443, -2.917], [-3.188, 9.204, -2.917], [-3.188, 3.682, -2.917], [-1.594, 6.443, -2.917], [3.188, 3.682, -2.917], [0.0, 3.682, -2.917], [-4.783, 8.284, -2.277], [-3.188, 5.522, -2.277], [-1.594, 8.284, -2.277], [-1.594, 2.761, -2.277], [0.0, 5.522, -2.277], [0.0, 0.0, -2.277], [1.594, 2.761, -2.277], [-4.783, 8.284, -0.32], [-3.188, 5.522, -0.32], [-1.594, 8.284, -0.32], [-1.594, 2.761, -0.32], [0.0, 5.522, -0.32], [0.0, 0.0, -0.32], [1.594, 2.761, -0.32], [-6.377, 9.204, 0.32], [-4.783, 6.443, 0.32], [-3.188, 9.204, 0.32], [-3.188, 3.682, 0.32], [-1.594, 6.443, 0.32], [3.188, 3.682, 0.32], [0.0, 3.682, 0.32], [-6.377, 9.204, 2.277], [-4.783, 6.443, 2.277], [-3.188, 9.204, 2.277], [-3.188, 3.682, 2.277], [-1.594, 6.443, 2.277], [3.188, 3.682, 2.277], [0.0, 3.682, 2.277], [-4.783, 8.284, 2.917], [-3.188, 5.522, 2.917], [-1.594, 8.284, 2.917], [-1.594, 2.761, 2.917], [0.0, 5.522, 2.917], [0.0, 0.0, 2.917], [1.594, 2.761, 2.917], [-4.79, 8.3, 4.875], [-3.196, 5.537, 4.867], [-1.61, 8.304, 4.863], [-1.583, 2.744, 4.857], [-0.0, 5.517, 4.847], [0.003, -0.006, 4.886], [1.603, 2.75, 4.88], [-6.384, 9.202, 5.554], [-4.801, 6.461, 5.492], [-3.203, 9.207, 5.55], [-3.179, 3.672, 5.446], [-1.581, 6.457, 5.468], [3.192, 3.676, 5.54], [0.004, 3.677, 5.504], [-3.164, 3.688, 7.362], [-1.594, 6.48, 7.4], [0.018, 3.673, 7.442], [-4.824, 6.48, 7.442], [3.219, 3.654, 7.505], [-6.391, 9.163, 7.534], [-3.22, 9.219, 7.535], [-3.197, 5.527, 7.902], [0.028, 5.538, 8.029], [1.588, 2.755, 8.132], [-1.609, 8.284, 8.115], [-1.594, 2.778, 8.087], [-4.79, 8.277, 8.212], [-7.979, 8.282, 8.238], [0.067, 5.615, 9.926], [1.605, 2.684, 10.058], [-3.256, 5.6, 9.94], [-1.572, 2.771, 10.01], [-1.59, 8.294, 10.105], [-4.781, 8.222, 10.271], [-3.193, 11.009, 10.468], [-4.842, 6.386, 10.794], [-1.48, 6.451, 10.69], [-0.039, 3.74, 10.751], [3.036, 3.81, 10.831], [-3.152, 3.681, 10.885], [1.72, 1.013, 10.96], [-3.153, 8.999, 10.966], [1.48, 4.47, 12.093], [-1.52, 4.9, 12.054], [-2.821, 8.391, 13.038], [-5.831, 9.461, 13.153], [0.216, 7.251, 12.909], [-0.756, 2.464, 13.541], [1.252, 3.358, 14.052], [-4.744, 7.48, 14.018], [0.114, 0.433, 14.002], [-1.419, 6.008, 13.968], [-3.642, 10.218, 14.067], [-5.282, 6.205, 14.027], [1.953, 4.627, 14.18], [-2.074, 4.677, 14.084], [0.736, 1.892, 15.631], [-4.188, 8.84, 15.594], [-2.49, 3.33, 15.667], [-1.002, 7.49, 15.506], [3.078, 3.282, 15.648], [-6.562, 7.434, 15.62], [-0.077, 4.752, 15.484], [-3.331, 6.069, 15.514], [0.116, 0.522, 17.202], [-4.698, 7.42, 17.171], [1.695, 4.663, 17.189], [-1.491, 6.087, 17.138], [1.211, 3.334, 17.2], [-3.609, 10.243, 17.203], [-1.971, 4.755, 17.15], [-5.207, 6.095, 17.148], [-0.933, 2.643, 17.919], [-5.728, 9.519, 17.95], [0.641, 6.785, 17.893], [-2.556, 8.131, 17.906], [-3.382, 10.918, 19.414], [-4.932, 6.749, 19.402], [1.44, 4.018, 19.427], [-1.705, 5.394, 19.391], [2.461, 1.933, 20.171], [-2.292, 8.804, 20.122], [-0.689, 3.3, 20.168], [-3.829, 4.655, 20.145], [-1.226, 1.989, 20.162], [-6.031, 8.887, 20.15], [0.418, 6.1, 20.159], [-2.795, 7.462, 20.134], [2.93, 3.361, 21.775], [-6.678, 7.514, 21.67], [-0.092, 4.684, 21.792], [-3.144, 5.996, 21.71], [0.603, 1.937, 21.765], [-4.186, 8.759, 21.653], [-2.51, 3.327, 21.787], [-0.887, 7.518, 21.677]]}}], "notes_on_the_results": {"notes": ["in cell 1 one or more of the contact's atoms have at least four N neighbours, as in their nitride, which the mixed layer's thickness can miss; the barrier is that of this reacted interface", "in cell 1 the two interfaces together hold much more N than the semiconductor's formula gives, as the search could add and remove atoms; a real contact with less N to draw on could have another barrier", "at electron barriers under 0.29 eV the Fermi level is inside r²SCAN's own conduction band, whose electrons may hold the barrier up", "in its cell the two crystals have mixed, so the interface isn't abrupt: the barrier there is that of the mixed layer found, and not of the contact's own crystal and face, and the interface energy includes the heat of that reaction, as far as this thin cell and short search let it go", "the search could add or remove atoms at the chemical potentials given, as if from a reservoir, and the interface energy includes what that gained; had the two crystals been their only source, with pure elements left over, the same cells would give 2.18 J/m², or less if those elements reacted in turn"]}, "run_times": ["structure search with the learned potential PET-MAD (188 atoms): 1,004 s on 16 vCPUs (AMD EPYC).", "r²SCAN relaxation in our DFT code (188 atoms): 1,437 s on 16 vCPUs (AMD EPYC).", "r²SCAN single point in our DFT code (188 atoms): 911 s on 16 vCPUs (AMD EPYC)."]}